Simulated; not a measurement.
{"formula": "Pd9AgBi2", "space_group": "P4/mmm", "property": "electric field gradients and quadrupole couplings", "method": {"name": "r²SCAN", "program": "our DFT code", "known_error": "In our tests on 74 crystals, 83 quadrupole couplings of various elements lay typically 10% from the measured ones, and within 25% four times in five, though small ones can be far off."}, "notes": ["The gradients are for atoms at rest. Vzz is the tensor's principal value of largest size. A coupling is the size of eQVzz/h, for the isotope's tabulated quadrupole moment Q (Stone, IAEA, INDC(NDS)-0833, 2021, and for Bi arXiv:2503.19488). A site's number counts its element's sites in the structure's order. The gradients are calculated with harder PAW data than usual, which can change the gradients at elements other than Bi by about a tenth.", "Spin–orbit coupling is left out, which can move the gradients at and beside Bi. In our tests it moved some heavy elements' by next to nothing, and Bi's in Bi₂Se₃ by over half."], "caution": "Some of these results are doubtful; see the notes after them.", "structure": {"cell": {"a": 4.054, "c": 12.132}, "sites": [["Pd", "1a", 0, 0, 0], ["Pd", "2e", 0, 0.5, 0.5], ["Pd", "2g", 0, 0, 0.3356], ["Pd", "4i", 0, 0.5, 0.1608], ["Ag", "1c", 0.5, 0.5, 0], ["Bi", "2h", 0.5, 0.5, 0.3219]], "relaxed_in": "r²SCAN", "starting_structure": "a calculated one from the Alexandria database"}, "values": {"sites": {"Pd1": {"Vzz_1e21_V_per_m2": 0.87, "asymmetry": 0.0, "isotope": "105Pd", "quadrupole_coupling_size_MHz": 13.9, "highest_NQR_line_MHz": 4.16}, "Pd2": {"Vzz_1e21_V_per_m2": -8.36, "asymmetry": 0.17, "isotope": "105Pd", "quadrupole_coupling_size_MHz": 133, "highest_NQR_line_MHz": 39.8}, "Pd3": {"Vzz_1e21_V_per_m2": -9.05, "asymmetry": 0.0, "isotope": "105Pd", "quadrupole_coupling_size_MHz": 144, "highest_NQR_line_MHz": 43.3}, "Pd4": {"Vzz_1e21_V_per_m2": -4.42, "asymmetry": 0.01, "isotope": "105Pd", "quadrupole_coupling_size_MHz": 70.5, "highest_NQR_line_MHz": 21.2}, "Ag": {"Vzz_1e21_V_per_m2": 0.58, "asymmetry": 0.0}, "Bi": {"Vzz_1e21_V_per_m2": -3.44, "asymmetry": 0.0, "Vzz_axis": "along c", "isotope": "209Bi", "quadrupole_coupling_size_MHz": 35.1, "highest_NQR_line_MHz": 5.85}}}, "ground_state": {"method": "r²SCAN", "program": "our DFT code", "energy_above_hull_meV_per_atom": 8, "magnetic_order": "none"}, "notes_on_the_results": {"notes": ["At Bi, a coarser mesh of k-points changes the gradient by 7%.", "By Löwdin's projections, Bi's p orbital along the axis of Vzz holds 1.00 electrons, and the two across it 0.98 each on average. These counts move charge from anions to cations, so they compare only between sites with like neighbours, and to about 0.03 electron. In our tests an imbalance of under 0.2 electron followed the gradient poorly.", "The gradient at Pd1, Pd2, Pd3 and Pd4 is what is left of large parts that cancel. In our repeats of gradients over 0.3 × 10²¹ V/m² that passed our other checks, our DFT code's and VASP's sizes differed by over a quarter at 3 of 36 sites of Pd and 12 of 55 of Pt.", "At Pd1, Pd2, Pd3, Pd4 and Ag, a coarser mesh of k-points may change the gradient by up to a quarter, or by 0.04 × 10²¹ V/m² where it is small."]}, "run_times": {"this_property": ["Our DFT code, r²SCAN single point with electric field gradients (12 atoms, 968 k-points, 800 eV cutoff): 35 s on 16 vCPUs (AMD EPYC).", "Our DFT code, r²SCAN single point with electric field gradients (12 atoms, 432 k-points, 800 eV cutoff): 68 s on 4 vCPUs (AMD EPYC).", "Our DFT code, r²SCAN single point (12 atoms, 432 k-points): 40 s on 4 vCPUs (AMD EPYC).", "Together these used 17 vCPU-minutes."]}}